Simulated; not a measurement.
{"formula": "ZrTe", "space_group": "Pnma", "property": "core-level binding energy in X-ray photoemission", "of": {"line": "Te 3d5/2"}, "method": {"name": "HSE06 without the valence electrons' spin–orbit coupling, with a core electron lifted to the Fermi level on one atom in a supercell of 32 atoms, and the valence electrons relaxed (ΔSCF)", "program": "dft", "known_error": "In our tests without moments, this calculation in HSE06 put 15 measured lines of elements past Ti too low by 0.4 to 2.8 eV, so only differences between one element's crystals should be set against measurements."}, "notes": ["The energies are the calculation's own, with no measured line to set their scale. In the supercell, the DFT code's search for a lower state of the electrons was off. Satellites, vibrations and surfaces are left out.", "The remaining notes are on the crystal's structure and ground state.", "A real form can lie above another if it is made at high pressure or temperature. DFT can also misrank two forms, as r²SCAN puts rutile above anatase, and hcp Co above bcc."], "structure": {"cell": {"a": 7.438, "b": 3.812, "c": 6.993}, "sites": [["Zr", "4c", 0.0076, 0.25, 0.1876], ["Te", "4c", 0.2087, 0.25, 0.5752]], "relaxed_in": "r²SCAN", "starting_structure": "a measured one from the Crystallography Open Database"}, "values": {"binding_energy_from_the_fermi_level_eV": 570.45, "counted_from": "the Fermi level"}, "ground_state": {"method": "r²SCAN", "program": "dft", "energy_above_hull_meV_per_atom": 25, "magnetic_order": "none"}, "notes_on_the_results": {"notes": ["The same calculation in plain r²SCAN gives 573.08 eV. Part of that difference is the core's own, and alike in all of the element's crystals.", "The remaining notes are on the crystal's structure and ground state.", "The crystal lies 25 meV per atom above another structure of this formula, a measured one (COD 1541211) in space group P-6m2."]}, "run_times": {"this_property": ["HSE06 single point (8 atoms, 108 k-points): 58 s on 16 vCPUs (AMD EPYC).", "HSE06 ΔSCF core-level binding energy from a ground state and a spin-polarised core-hole run (32 atoms, 3×3×3 k-mesh): 47 min on 32 vCPUs (AMD EPYC).", "r²SCAN single point (8 atoms, 108 k-points): 8 s on 4 vCPUs (AMD EPYC).", "r²SCAN ΔSCF core-level binding energy from a ground state and a spin-polarised core-hole run (32 atoms, 3×3×3 k-mesh): 70 s on 16 vCPUs (AMD EPYC).", "Together these used 26 vCPU-hours."]}}